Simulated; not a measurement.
{"formula": "PbPd(IO3)4", "space_group": "P1", "property": "band gap under pressure", "method": {"name": "r²SCAN, from cells of slightly less and more volume with the shape and atoms relaxed, at 0 K", "program": "dft", "known_error": "In our tests of r²SCAN on nine mostly stiff crystals without moments, the gap's dE/d ln V was on average 1.0 eV from the measured one and its dE/dP 7 meV per GPa, though a soft crystal's error per GPa can be many times that."}, "notes": ["The slopes leave out spin–orbit coupling, which can change them.", "The remaining notes are on the crystal's structure and ground state.", "In our tests on compounds of Rh, Ir, Pd, Pt or Au with oxygen or a halogen, the gap in r²SCAN was typically 30 to 50% narrower than HSE06's, which may itself be too wide."], "caution": "Some of these results are doubtful; see the notes after them.", "values": {"gap_slope_with_pressure_meV_per_GPa": 1.8, "gap_slope_with_log_volume_eV": -0.04, "least_direct_gap_slope_with_log_volume_eV": -0.27, "hydrostatic_bulk_modulus_GPa": 24.5}, "structure": {"cell": {"a": 5.675, "b": 7.197, "c": 8.18, "alpha": 105.76, "beta": 95.85, "gamma": 111.26}, "sites": [["Pb", "1a", -0.0053, -0.0036, 0.0049], ["Pd", "1a", 0.222, 0.0035, 0.4593], ["I", "1a", 0.3123, 0.6369, 0.1634], ["I", "1a", 0.3118, 0.7033, 0.6863], ["I", "1a", 0.6188, 0.3479, 0.8392], ["I", "1a", 0.6926, 0.3066, 0.3262], ["O", "1a", 0.0296, 0.3851, 0.0827], ["O", "1a", 0.0867, 0.7928, 0.5823], ["O", "1a", 0.103, 0.7833, 0.2234], ["O", "1a", 0.172, 0.7081, 0.8768], ["O", "1a", 0.3031, 0.2338, 0.6844], ["O", "1a", 0.341, 0.2086, 0.329], ["O", "1a", 0.4381, 0.6417, 0.3761], ["O", "1a", 0.4769, 0.3029, 0.0228], ["O", "1a", 0.5946, 0.9548, 0.7753], ["O", "1a", 0.6409, 0.6167, 0.8844], ["O", "1a", 0.7032, 0.0543, 0.2158], ["O", "1a", 0.8262, 0.3429, 0.5483]], "relaxed_in": "r²SCAN", "starting_structure": "a guess, made by putting other elements into another crystal's structure, and relaxing or resizing it with learned potentials"}, "ground_state": {"method": "r²SCAN", "program": "dft", "energy_above_hull_meV_per_atom": 0, "band_gap_eV": 2.3, "band_gap_with_spin_orbit_eV": 2.22, "magnetic_order": "none"}, "notes_on_the_results": {"notes": ["With 2% less and more volume (steps of 0.02 in ln V), and the shape and atoms relaxed, the pressure changes by +0.52 and −0.46 GPa, which is a bulk modulus of 24.5 GPa. Each 1% of volume changes a by 0.54%, b by 0.29% and c by 0.24%, and the angles too.", "The r²SCAN gap changes by −2 meV when squeezed and by −3 meV when stretched, so dE/d ln V is −0.04 eV and dE/dP is 1.8 meV per GPa. The two sides differ, so that slope is rough.", "The least direct gap changes by +2 meV when squeezed and by −9 meV when stretched, so its dE/d ln V is −0.27 eV and its dE/dP is 11.2 meV per GPa. The two sides differ, so that slope is rough.", "A slope of under 1 eV in the volume is within the method's error, so even its sign is unsure."]}, "run_times": {"this_property": ["r²SCAN relaxation in a fixed cell, 9 runs (18 atoms, 140 k-points): from 29 s (1 step) to 2.8 min (3 steps) on 16 vCPUs, summing to 13 min.", "r²SCAN single point with band energies, 3 runs (18 atoms): from 13 s to 21 s (both of those: 36 k-points, bands at 78 k-points) on 16 vCPUs (Intel Xeon), summing to 55 s.", "Together these used 3.7 vCPU-hours."]}}